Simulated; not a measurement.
{"formula": "SnGe7Te8", "space_group": "R3m", "property": "self-trapping of a carrier as a small polaron", "of": {"carrier": "electron"}, "method": {"name": "r²SCAN+rVV10 supercell at one k-point, searched from several distortions in PBEsol, with the carrier's self-interaction avoided by taking its energy from an orbital of the distorted, neutral cell and its forces from a run with a twentieth of it", "program": "VASP 6.6.1, with our DFT code for the permittivities", "known_error": "In 34 cases in oxides and halides, of which only three were free holes, it agreed with measurement on whether a carrier traps itself."}, "notes": ["A starting distortion around a single atom was calculated for Ge and Sn, and for no other element.", "Only a few of the crystal's bonds and sites were distorted, so a trap elsewhere isn't ruled out.", "The values leave out spin–orbit coupling.", "The remaining notes are on the crystal's structure and ground state.", "The ground state's two gaps alone don't show whether spin–orbit coupling has inverted the bands."], "caution": "The crystal's structure or ground state is in some doubt; see the notes after the results.", "values": {"trapping_energy_eV": 0.0}, "structure": {"cell": {"a": 8.415, "c": 21.837}, "sites": [["Sn", "3a", 0, 0, 0], ["Ge", "3a", 0, 0, 0.4979], ["Ge", "9b", 0.1672, 0.8328, 0.3267], ["Ge", "9b", 0.1662, 0.8338, 0.8279], ["Te", "3a", 0, 0, 0.2611], ["Te", "3a", 0, 0, 0.7614], ["Te", "9b", 0.1619, 0.8381, 0.5923], ["Te", "9b", 0.1685, 0.8315, 0.0964]], "relaxed_in": "r²SCAN+rVV10", "starting_structure": "an ordered model of a disordered alloy, made by putting other elements into a structure from the Materials Project or the Crystallography Open Database and relaxing it with the learned potential PET-OMat"}, "ground_state": {"method": "r²SCAN+rVV10", "program": "our DFT code", "energy_above_hull_meV_per_atom": 30, "magnetic_order": "none"}, "notes_on_the_results": {"notes": ["The supercell has 64 atoms, and its images lie 12.1 Å apart. In that cell, at one mean-value k-point, away from Γ, VASP relaxed six starting distortions with PBEsol, in which none bound the electron, and then the likeliest of them with r²SCAN+rVV10. In r²SCAN+rVV10, at that k-point, the undistorted cell's lowest empty orbital is 65% on Ge, 25% on Te and 10% on Sn, counting only what lies within spheres about the atoms, which would miss much of it if it is s-like.", "No self-trapped electron was found. From the likeliest starting structure it spread too far to count as localised in both functionals, even when the forces that it exerts on the atoms were artificially increased. So the trapping energy is given as 0. A large polaron, wider than the cell, isn't ruled out.", "The remaining notes are on the crystal's structure and ground state.", "In r²SCAN+rVV10, a gap as narrow as this crystal's is often half the real one, or less."]}, "run_times": {"this_property": ["Our DFT code, r²SCAN single point, 2 runs (16 atoms): 9 s (3×3×3 k-mesh) and 27 s (108 k-points) on 4 vCPUs (Intel Xeon 6975P-C).", "Our DFT code, r²SCAN single point with band energies, 3 runs (16 atoms, 4×4×4 k-mesh): from 13 s (bands at 3 k-points) to 1.9 min (bands at 50 k-points) on 4 vCPUs, summing to 2.9 min.", "Our DFT code, r²SCAN DFPT permittivity and Born charges with their ground state (16 atoms, 25 k-points): 4.3 min on 16 vCPUs (AMD EPYC).", "Our DFT code, r²SCAN DFPT Γ-point phonons with their ground state (16 atoms, 25 k-points): 29 min on 16 vCPUs (AMD EPYC)."]}}